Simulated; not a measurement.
{"formula": "Mg2CuIn", "space_group": "Amm2", "property": "plasma frequency and Fermi velocity", "method": {"name": "r²SCAN", "program": "The DFT code and BoltzTraP2 26.3.1", "known_error": "In our tests on 28 metals, its plasma frequencies missed the measured ones by 13% in the median and were mostly too high, most of all in the magnets Fe and FeSn, at 1.7 and 2.6 times the measured."}, "notes": ["BoltzTraP2 interpolated the bands from 1197 irreducible k-points. The sums over the Fermi surface are at 300 K, without spin–orbit coupling. The plasma frequency is Drude's, unscreened. All electrons are taken to have one mean free path λ, which isn't calculated. Correlations that make electrons heavier are left out."], "structure": {"cell": {"a": 4.425, "b": 3.225, "c": 10.819}, "sites": [["Mg", "2a", 0, 0, 0], ["Mg", "2b", 0.5, 0, 0.3372], ["Cu", "2a", 0, 0, 0.7472], ["In", "2b", 0.5, 0, 0.6099]], "relaxed_in": "r²SCAN", "starting_structure": "a calculated one from the Alexandria database"}, "values": {"plasma_frequency_eV": 6.75, "rms_fermi_velocity_1e5_m_per_s": 10.6, "resistivity_times_mean_free_path_1e-16_ohm_m2": 12.1, "lowest_plasma_frequency_eV": 5.75, "highest_plasma_frequency_eV": 7.39, "resistivity_times_mean_free_path_along_best_axis_1e-16_ohm_m2": 10.4, "resistivity_times_mean_free_path_along_worst_axis_1e-16_ohm_m2": 15.6}, "ground_state": {"method": "r²SCAN", "program": "dft", "energy_above_hull_meV_per_atom": 79, "magnetic_order": "none"}, "notes_on_the_results": {"notes": ["The plasma frequency is 7.39 eV along b, 6.99 along a and 5.75 along c, with a root mean square of 6.75. On their own k-mesh, these sums have 0.30 states per eV and atom at the Fermi level.", "The resistivity times λ is 10.4 × 10⁻¹⁶ Ω m² along b, 11.3 along a and 15.6 along c, with a harmonic mean of 12.1."]}, "run_times": {"this_property": ["r²SCAN single point with band energies, 4 runs (4 atoms, 576 k-points): from 13 s (bands at 428 k-points) to 40 s (bands at 192 k-points) on 4 vCPUs, summing to 1.8 min.", "r²SCAN single point with band energies (4 atoms, 576 k-points, bands at 1,197 k-points): 14 s on 16 vCPUs (Intel Xeon).", "BoltzTraP2, band interpolation and Boltzmann transport, 3 runs (4 atoms, 4 bands): from 8 s (192 irreducible k-points) to 13 s (1,197 irreducible k-points) on 4 vCPUs (Intel Xeon), summing to 30 s.", "Together these used 13 vCPU-minutes."]}}